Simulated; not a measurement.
{"formula": "Pu2Br2F3", "space_group": "C2/m", "property": "band gap", "method": {"name": "HSE06, without phonons or spin–orbit coupling", "program": "dft", "known_error": "We have no test on such magnets, and in our tests on four magnetic dioxides of actinides HSE06 missed the measured gap by 0.3 eV on average."}, "notes": ["Whether the gap is direct is judged in the zone of the magnetic cell, which is 4 times as large as the crystal's primitive cell and folds its bands.", "Spin–orbit coupling, which is left out, splits a partly filled f shell, and may change this gap markedly.", "The remaining notes are on the crystal's structure and ground state.", "A partly filled 5f shell has several states in r²SCAN, and a calculation can end in one that is up to 0.1 eV per atom above the lowest, with another gap and another ranking of the magnetic orders.", "r²SCAN puts the filled 5f levels of plutonium too high and the empty ones too low, so the real gap may be much wider than r²SCAN's, as it was by 1.5 to 2 eV in our tests of three dioxides.", "r²SCAN can choose the wrong magnetic order, or give one to a crystal that really has none."], "caution": "The crystal's structure or ground state is in some doubt; see the notes after the results.", "structure": {"cell": {"a": 10.976, "b": 3.949, "c": 7.223, "beta": 116.65}, "sites": [["Pu", "4i", 0.3507, 0, 0.7751], ["Br", "4i", 0.3684, 0, 0.2191], ["F", "2a", 0, 0, 0], ["F", "4i", 0.1645, 0, 0.4263]], "relaxed_in": "r²SCAN", "starting_structure": "a calculated one from the Alexandria database"}, "values": {"band_gap_eV": 1.54, "gap_type": "direct", "least_direct_gap_eV": 1.54, "band_gap_with_spin_orbit_eV": null}, "ground_state": {"method": "r²SCAN", "program": "dft", "energy_above_hull_meV_per_atom": 35, "band_gap_eV": 0.48, "band_gap_with_spin_orbit_eV": 0.46, "magnetic_order": "antiferromagnetic"}, "notes_on_the_results": {"notes": ["HSE06 with spin–orbit coupling isn't set up here for magnets. The change that the coupling makes in r²SCAN would leave a gap of 1.52 eV, but what it does to this partly filled shell there needn't hold in HSE06.", "The remaining notes are on the crystal's structure and ground state.", "The ground state's moments on plutonium are the spins alone, without the orbital moments that spin–orbit coupling brings. The real moments on plutonium, and their order, may be quite different, or they may vanish.", "The ground state's band edges weren't searched for again with spin–orbit coupling, so its gap with that may be too wide."]}, "run_times": {"this_property": ["HSE06 single point with band energies, 2 runs (28 atoms, 18 k-points, bands at 8 k-points, spin-polarised): 15 to 57 min each on 32 vCPUs (Intel Xeon).", "PBEsol+U single point, 2 runs (28 atoms, 6 k-points, spin-polarised): 1.8 to 12 min each on 4 vCPUs (Intel Xeon).", "PBEsol+U search for the lowest filling of the orbitals (28 atoms, 6 k-points, spin-polarised, light settings): 7.3 min on 16 vCPUs (AMD EPYC).", "Together these used 41 vCPU-hours."]}}